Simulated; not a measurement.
{"formula": "Ba3Mg2Au4Zn2", "space_group": "P-3m1", "property": "relaxed structure and formation energy", "method": {"name": "r²SCAN", "program": "dft", "known_error": "On alloys and other crystals with few anions or none in our tests, it missed measured formation enthalpies by 0.05 eV per atom and volumes by 1.5% on average. Its competing phases and elements may have used any of our builds. Put on one zero, their energies agreed within 0.13 meV per atom in nine of ten, but about one magnetic run in fifty ended in another state."}, "notes": ["A learned potential took the relaxation's first steps, and DFT finished it. No distortion of lower symmetry was looked for, except any that an order of spins or orbitals brings, so the crystal may be unstable against one.", "The values with spin–orbit coupling rest on a further run, with no atom moved. All the others leave it out.", "The hull is built from a list of measured and predicted phases of these elements, in the same method. Most of those were relaxed by a learned potential and then loosely by DFT, which in a few left the potential's cell as it was.", "In our tests the cohesive energies of 22 transition metals missed by 0.4 eV per atom on average, and a compound carries its elements' errors in proportion.", "The states at the Fermi level are averaged over about 0.1 eV.", "A label such as Ba1 counts that element's sites, in the structure's order.", "The formation energy is relative to bcc Ba, hcp Mg, fcc Au and hcp Zn.", "Our list of phases has no other structure of this formula, so none was compared."], "structure": {"cell": {"a": 4.6, "c": 16.833}, "sites": [["Ba", "1a", 0, 0, 0], ["Ba", "2c", 0, 0, 0.2719], ["Mg", "2d", "1/3", "2/3", 0.4425], ["Au", "2d", "1/3", "2/3", 0.1349], ["Au", "2d", "1/3", "2/3", 0.6033], ["Zn", "2d", "1/3", "2/3", 0.8645]], "relaxed_in": "r²SCAN", "before_relaxation": {"source": "a calculated one from the Alexandria database", "space_group": "P-3m1", "cell": {"a": 4.633, "c": 17.159}, "sites": [["Ba", "1a", 0, 0, 0], ["Ba", "2c", 0, 0, 0.2734], ["Mg", "2d", "1/3", "2/3", 0.4424], ["Au", "2d", "1/3", "2/3", 0.1354], ["Au", "2d", "1/3", "2/3", 0.6028], ["Zn", "2d", "1/3", "2/3", 0.8628]]}}, "values": {"formation_energy_eV_per_atom": -0.569, "energy_above_hull_meV_per_atom": 49, "cohesive_energy_eV_per_atom": 2.95, "band_gap_eV": 0.0, "states_at_fermi_level_per_eV_per_atom": 0.59, "unenhanced_sommerfeld_coefficient_mJ_per_K2_per_mol_of_atoms": 1.39, "density_g_per_cm3": 7.43, "volume_Å3_per_atom": 28.04, "magnetic_order": "none", "formation_energy_with_spin_orbit_eV_per_atom": -0.577, "band_gap_with_spin_orbit_eV": 0.0, "states_at_fermi_level_with_spin_orbit_per_eV_per_atom": 0.54, "dimensions_of_bonding": 3, "is_polar": false, "nearest_neighbours_Å": {"Au–Zn": 2.66, "Mg–Au": 2.71, "Ba–Au": 3.39}, "neighbours": {"Ba1": "6 Au at 3.49 Å and 6 Zn at 3.50 Å", "Ba2": "6 Au (3 at 3.39 and 3 at 3.52 Å), 3 Zn at 3.51 Å and 3 Mg at 3.91 Å", "Mg": "4 Au (1 at 2.71 and 3 at 2.77 Å), 3 Mg at 3.29 Å and 3 Ba at 3.91 Å", "Au1": "3 Zn at 2.66 Å and 6 Ba (3 at 3.49 and 3 at 3.52 Å)", "Au2": "4 Mg (1 at 2.71 and 3 at 2.77 Å) and 3 Ba at 3.39 Å", "Zn": "3 Au at 2.66 Å and 6 Ba (3 at 3.50 and 3 at 3.51 Å)"}, "lowest_mixture_of_other_formulas": [{"formula": "BaMgAu2", "space_group": "Pnma", "share_of_atoms": 0.291, "formation_energy_eV_per_atom": -0.728, "structure_is_by_analogy": true}, {"formula": "BaMg2Au2", "space_group": "I4/mmm", "share_of_atoms": 0.273, "formation_energy_eV_per_atom": -0.65, "structure_is_from": "OQMD"}, {"formula": "BaAu", "space_group": "Pnma", "share_of_atoms": 0.218, "formation_energy_eV_per_atom": -0.789, "structure_is_from": "the Materials Project"}, {"formula": "BaZn5", "space_group": "Cmcm", "share_of_atoms": 0.218, "formation_energy_eV_per_atom": -0.26, "structure_is_from": "the Materials Project"}], "energy_above_that_mixture_meV_per_atom": 49}, "notes_on_the_results": {"notes": ["No lower state came from starting with parallel spins."]}, "run_times": {"relaxation_and_ground_state": ["The learned potential PET-MAD, first guess at the structure, which DFT may not use (11 atoms): 13 s on 4 vCPUs (Intel Xeon).", "r²SCAN single point, 5 runs (11 atoms): from 11 s (144 k-points, light settings) to 28 s (363 k-points) on 4 vCPUs (AMD EPYC), summing to 99 s.", "r²SCAN relaxation (11 atoms, 144 k-points, 4 steps): 9 s on 16 vCPUs (AMD EPYC).", "r²SCAN single point with band energies (11 atoms, 225 k-points, bands at 95 k-points): 11 s on 16 vCPUs (AMD EPYC).", "r²SCAN single point with density of states (11 atoms, 98 k-points, 784-point k-mesh for the density of states): 10 s on 16 vCPUs (AMD EPYC).", "r²SCAN+SOC single point with density of states (11 atoms, 98 k-points, 784-point k-mesh for the density of states): 34 s on 16 vCPUs (AMD EPYC).", "Together these used 25 vCPU-minutes."]}}